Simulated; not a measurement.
{"formula": "YNi4Ga8", "space_group": "I4/mmm", "property": "orbital make-up of the electronic states", "method": {"name": "r²SCAN, with Löwdin's projections of the states", "program": "our DFT code", "known_error": "In our tests on 61 crystals, our DFT code and VASP agreed within 0.05 eV on a centre and 1 point on a share nine times in ten, but another choice of orbitals often changes a share by 10 to 60% of itself, and typically moves a centre by 0.1 eV, or by 0.3 for an early metal's d and 0.7 for a metal's p."}, "notes": ["Our DFT code projects the states on free atoms' orbitals, made orthogonal by Löwdin's method, and our own script averages over energy, so counts and shares are approximate.", "A shell's centre is the mean energy of the middle 80% of its filled states, over all its element's atoms, and its marks are the means around their 10% and 90% points. Its count includes its share of the bonds, so a formally empty shell has one too.", "Energies are from the Fermi level, and states are counted down to −12 eV, or −17 for Y 4d, Ga 4s and Ga 4p. A shell may have gaps between its marks, so its centre is a mean and needn't be a level. Weight in a distant band can pull a mark far out, and the centre too.", "Densities of states are of both spins, and are converged to about 5%, except beside narrow peaks and in dips. Those at the Fermi level are averaged over about 0.1 eV, so beside a steep edge they take in its tail.", "The rest of the states lies in shells that aren't named, such as most elements' outer s, or in no orbital, as between the atoms. Most metals' empty p shells aren't projected on, so their neighbours' counts and shares take in part of that weight.", "The d shell of Y is wide enough to take in part of the neighbours' states, so its weight in the filled states and at the Fermi level can be too high."], "values": {"filled_shells": {"Y 4d": {"electrons_per_atom": 2.4, "centre_eV": -3.03, "lower_mark_eV": -7.7, "upper_mark_eV": -0.5}, "Ni 3d": {"electrons_per_atom": 8.9, "centre_eV": -2.22, "lower_mark_eV": -3.8, "upper_mark_eV": -1.0}, "Ga 4s": {"electrons_per_atom": 1.0, "centre_eV": -7.26, "lower_mark_eV": -11.1, "upper_mark_eV": -2.9}, "Ga 4p": {"electrons_per_atom": 2.2, "centre_eV": -4.47, "lower_mark_eV": -9.4, "upper_mark_eV": -1.1}}, "states_at_the_fermi_level_per_eV_per_atom": 0.32, "mean_states_per_eV_per_atom_in_ranges_from_the_fermi_level": {"−1.5 to 0 eV": 0.66, "−0.3 to 0 eV": 0.35, "0 to 0.3 eV": 0.34, "0 to 1.5 eV": 0.29}, "shares_at_the_fermi_level_percent": {"Ni 3d": 45, "Ga 4p": 30, "Y 4d": 12, "Ga 4s": 8, "the rest": 4}, "states_at_the_fermi_level_per_eV_per_atom_of_its_element": {"Y 4d": 0.52, "Ni 3d": 0.47, "Ga 4s": 0.044, "Ga 4p": 0.16}}, "structure": {"cell": {"a": 8.48, "c": 5.127}, "sites": [["Y", "2a", 0, 0, 0], ["Ni", "8f", 0.25, 0.25, 0.25], ["Ga", "8i", 0.343, 0, 0], ["Ga", "8j", 0.2767, 0.5, 0]], "relaxed_in": "r²SCAN", "starting_structure": "a calculated one from the Alexandria database"}, "ground_state": {"method": "r²SCAN", "program": "our DFT code", "energy_above_hull_meV_per_atom": 63, "magnetic_order": "none"}, "notes_on_the_results": {"notes": ["Within 1.5 eV of the Fermi level the density of states, per eV and atom and averaged over about 0.1 eV, is highest (1.63) at −1.40 eV. Within 1.5 eV of the Fermi level it is lowest (0.25) at +0.60 eV."]}, "run_times": {"this_property": ["Our DFT code, r²SCAN single point with density of states (13 atoms, 8×8×8 k-mesh, 15×15×15 k-mesh for the density of states): 24 s on 16 vCPUs (AMD EPYC)."]}}